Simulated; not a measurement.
{"property": "formation energy and charge levels of a defect in a 2D semiconductor or insulator", "host": "monolayer SnSe₂ (1T)", "formula": "SnSe2", "defect": "an interstitial of Cr inside the layer", "symbol": "Cr_i", "series": ["Interstitials in monolayer SnSe₂, with what is put in changing", "Monolayers with Cr as an interstitial, with the host changing"], "method": "Plane-wave PAW DFT in our DFT code, on a free-standing monolayer that repeats only in its plane, with no symmetry and no vibrations. r²SCAN+rVV10 made 111 rough relaxations in a cell of 36 sites at one k-point, from different sites, remade bonds, random moves and net spins, and from the lowest neutral shapes among 120 relaxations in a learned potential. The search had no starts from the learned potential PET-MAD. In 3,051 other cases its starts gave a neutral form over 0.1 eV (4% of a typical gap) below the other first starts' in 1.0%, and such a form of another defect in 2.4%. That test covered only neutral states. r²SCAN+rVV10 relaxed the lowest few at each charge in the main cell of 108 sites at Γ, and HSE06, which has no dispersion here, relaxed the lowest few of those, and each charge's shape at the next. r²SCAN+rVV10 also tried HSE06's lowest. rev-vdW-DF2 relaxed only r²SCAN+rVV10's lowest, or failing that HSE06's. Each of these three functionals has its own lattice, which is held. Forces were brought under 0.025 eV/Å. The charges from −2 to +2 were tried. The screened hybrid is a single point on HSE06's structure. It is r²SCAN with a share of exact exchange that follows the sheet's calculated screening, from 10% at short range to 100% at long range. Spin–orbit coupling is only in the values that name it, which are single points with any moment along the normal. Each listed charge's lowest state in the main cell was tested by our DFT code's search for lower electronic states. A charged cell is corrected to a lone defect by our own form of the dielectric-slab correction (after Komsa and others, Phys. Rev. X 4, 031044), with r²SCAN+rVV10's static polarisabilities and the far atoms' potentials.", "lab_check_and_known_error": "This kind missed its lab check for levels, sites and ionisation energies, and passed it for the type of doping. The levels were measured by tunnelling in Mo and W dichalcogenides on substrates, while these sheets are free, and are themselves uncertain by 0.1 to 0.35 eV. With spin–orbit shifts added, HSE06's one-electron levels missed 21 measured depths by 0.30 eV on average (14% of the gap, against a mark of 10%), mostly by being shallower, and ordered 87% of clearly different pairs rightly. Its charge transition levels missed 12 by 0.29 eV (15%), the screened hybrid's by 0.27 (14%), and both ordered only 55% rightly. HSE06 had the measured type of doping in 24 of 26 cases, and the site, shape or spin in 10 of 14, some of them measured on thicker crystals, and two hosts' ionisation energies missed by 3% on average. Before doubtful measurements were set aside those were 25 of 29, 10 of 15 and, for three hosts, 6%. No formation energy was checked against a measurement. In r²SCAN+rVV10, and mostly in Mo and W dichalcogenides, a cell about twice as large moved formation energies and levels by 0.02 eV on average (under 1% of the mean energy or gap), though a shallow carrier's can move by 0.2. In that functional VASP repeated 49 formation energies to 0.02 eV on average (0.7% of their mean size), and 99 levels to under 0.01 eV (0.3% of the gap). In 59 cases from across this kind, a search with three times the starts found an HSE06 state that was over 0.1 eV lower (4% of a typical gap) at 10 of 195 charges, by up to 0.85 eV, though at none in a Mo or W dichalcogenide.", "definitions": "A defect counts as named while its guests stay near their sites and no other atom leaves its own by most of a bond. Other defects of the same atoms, such as swaps, weren't searched in full. Charge transition levels are thermodynamic, between the lowest shapes and spins found at each charge, and include the weakly screened energy of charging a sheet in vacuum. Of the band gaps, only the screened hybrid's and G₀W₀'s have that energy too, so a level just beyond another method's edge (a negative depth) can be inside a free sheet's gap. The screened hybrid's depths can be a few tenths of an eV too large, as its gap is mostly wider than G₀W₀'s and lacks spin–orbit coupling. A substrate or a dielectric would narrow the gap, and make donors and acceptors shallower. A carrier spreads over the cell if its mean weight on the outer half of the atoms is over 60% of that on all. A charge that is only such a carrier isn't counted, and a method that doesn't hold a charge has no value for its levels. A defect that is positive at mid-gap acts as a donor, and one that is negative as an acceptor, while a neutral one may still be a deep trap. There two charges are given where a level lies within 0.1 eV, and a neutral defect's spread carrier counts as given up. The screening length is 2π times the in-plane polarisability. One-electron levels are Kohn–Sham eigenvalues above that method's valence band, aligned by the far atoms with no charge correction. They're among the ten bands on either side of the last filled one, less those that spread over the cell. Without spin or spin–orbit coupling each holds two electrons. HSE06's solid reservoirs have r²SCAN+rVV10's cells, which are scaled to its own minimum unless they hold layers, chains or molecules. In a limit that is rich in one of the host's elements, the monolayer sets the other's, and no further compound is considered. A method in which the monolayer is unstable against its elements has no such limits. Heights count from the bent sheet, and nearest atoms are in Å from the defect's middle, with z along the normal. Moments are Hirshfeld's. A small v is a vacancy.", "notes": ["The functionals differ over magnetic metals, and HSE06 suits them least, so formation energies from metallic Cr are less sure, though the levels don't rest on that. In HSE06, r²SCAN+rVV10 and rev-vdW-DF2 that metal has 3.2, 2.4 and 0.7 μB, and a cohesion of 2.8, 3.7 and 4.3 eV an atom.", "In HSE06 and r²SCAN+rVV10 neutral Cr_i is metastable, since the same atoms are lower as another defect, which is described at the end. No barrier between them was calculated, and no other neutral value is of that form.", "At the charge -2, HSE06 didn't hold a further electron at the defect.", "In the screened hybrid the charge +2 isn't listed as stable, since it's the lowest only at Fermi levels where the perfect sheet itself traps carriers, or within 0.05 eV of those.", "In HSE06 the charge -1 is stable over less than 0.15 eV, which is within the method's error."], "host_values": {"lattice_constants_Å": {"HSE06": [3.823], "r²SCAN+rVV10": [3.815], "rev-vdW-DF2": [3.848]}, "bonds_in_HSE06_Å": {"Sn–Se": [2.7]}, "band_gap_eV": {"HSE06": 1.52, "screened hybrid": 2.36, "r²SCAN+rVV10": 1.1, "rev-vdW-DF2": 0.71, "r²SCAN+rVV10 with spin–orbit coupling": 1.08, "G₀W₀ from r²SCAN, on HSE06's structure": 2.19}, "valence_band_from_the_vacuum_eV": {"HSE06": -6.58, "screened hybrid": -7.05, "r²SCAN+rVV10": -6.34, "rev-vdW-DF2": -6.17, "r²SCAN+rVV10 with spin–orbit coupling": -6.29}, "static_screening_length_in_r²SCAN+rVV10_Å": 57.8, "carriers_trapped_by_the_perfect_sheet": {"about": "In the same cells and methods, the sheet with no defect was searched for a pair of holes or of electrons that traps itself, from joined atoms and broken bonds, and in HSE06 for a single carrier, from a few distortions. A positive depth means that they are lower trapped than in the band, and a negative one that the state is metastable. No barrier to trapping was calculated, and none of this was checked against a measurement.", "states": [{"carriers": "two holes", "structure_in_HSE06": "Of the host's atoms, these have drawn together: Se–Se from 3.82 to 2.39 Å. Of the host's atoms, these have drawn apart: Se–Sn from 2.70 to 3.85 Å (×2). The sheet bends by 0.2 Å across the cell.", "transition": "(+2/0)", "above_the_valence_band_eV": {"HSE06": -0.08, "screened hybrid": 0.24, "r²SCAN+rVV10": -0.44}}]}, "formation_energy_eV_per_formula_unit": {"HSE06": -1.22, "r²SCAN+rVV10": -1.11, "rev-vdW-DF2": -0.81}}, "formation_energy_when_neutral_eV": {"caution": "Some of these results are doubtful; see the notes after them.", "from bcc Cr": {"HSE06": 0.59, "r²SCAN+rVV10": 0.7, "rev-vdW-DF2": 0.57}, "notes_on_the_results": {"caution": ["At the charge 0 the same atoms were 1.6 eV lower as another defect, in HSE06, which isn't counted."]}}, "energy_released_as_the_free_neutral_atom_joins_the_sheet_eV": {"HSE06": 2.22, "r²SCAN+rVV10": 3.04, "rev-vdW-DF2": 3.76}, "charge_with_the_Fermi_level_at_mid_gap": {"HSE06": "+1", "screened hybrid": "+1", "r²SCAN+rVV10": "+1 or 0", "rev-vdW-DF2": "0"}, "charges_stable_within_the_gap": {"HSE06": [1, 0, -1], "screened hybrid": [1, 0, -1]}, "charge_transition_levels": [{"transition": "(+2/+1)", "caution": "Some of these results are doubtful; see the notes after them.", "from_the_vacuum_eV": {"HSE06": -6.9, "screened hybrid": -6.87, "r²SCAN+rVV10": -6.62, "rev-vdW-DF2": -6.49, "r²SCAN+rVV10 with spin–orbit coupling": -6.61}, "above_the_valence_band_eV": {"HSE06": -0.32, "screened hybrid": 0.17, "r²SCAN+rVV10": -0.29, "rev-vdW-DF2": -0.32, "r²SCAN+rVV10 with spin–orbit coupling": -0.32}, "below_the_conduction_band_eV": {"HSE06": 1.84, "screened hybrid": 2.19, "r²SCAN+rVV10": 1.39, "rev-vdW-DF2": 1.03, "r²SCAN+rVV10 with spin–orbit coupling": 1.39}, "notes_on_the_results": {"caution": ["In HSE06 and the screened hybrid the perfect sheet's own level for trapped holes is deeper than this one or within 0.2 eV of it, so in this step the defect holds them little better, if at all. At the charge +2 the same atoms were 0.9 eV lower as another defect, in HSE06, which isn't counted."]}}, {"transition": "(+1/0)", "caution": "Some of these results are doubtful; see the notes after them.", "from_the_vacuum_eV": {"HSE06": -5.6, "screened hybrid": -5.7, "r²SCAN+rVV10": -5.8, "rev-vdW-DF2": -5.92, "r²SCAN+rVV10 with spin–orbit coupling": -5.79}, "above_the_valence_band_eV": {"HSE06": 0.98, "screened hybrid": 1.35, "r²SCAN+rVV10": 0.54, "rev-vdW-DF2": 0.25, "r²SCAN+rVV10 with spin–orbit coupling": 0.5}, "below_the_conduction_band_eV": {"HSE06": 0.54, "screened hybrid": 1.01, "r²SCAN+rVV10": 0.56, "rev-vdW-DF2": 0.46, "r²SCAN+rVV10 with spin–orbit coupling": 0.57}, "notes_on_the_results": {"caution": ["At the charge 0 the same atoms were 1.6 eV lower as another defect, in HSE06, which isn't counted."]}}, {"transition": "(0/-1)", "caution": "Some of these results are doubtful; see the notes after them.", "from_the_vacuum_eV": {"HSE06": -5.06, "screened hybrid": -5.09, "r²SCAN+rVV10": -5.13, "rev-vdW-DF2": -5.37, "r²SCAN+rVV10 with spin–orbit coupling": -5.12}, "above_the_valence_band_eV": {"HSE06": 1.52, "screened hybrid": 1.96, "r²SCAN+rVV10": 1.2, "rev-vdW-DF2": 0.81, "r²SCAN+rVV10 with spin–orbit coupling": 1.18}, "below_the_conduction_band_eV": {"HSE06": 0.0, "screened hybrid": 0.4, "r²SCAN+rVV10": -0.1, "rev-vdW-DF2": -0.1, "r²SCAN+rVV10 with spin–orbit coupling": -0.1}, "notes_on_the_results": {"caution": ["At the charge 0 the same atoms were 1.6 eV lower as another defect, in HSE06, which isn't counted."]}}], "agreement_of_the_methods": "HSE06, r²SCAN+rVV10 and rev-vdW-DF2 agree on the sign of the formation energy from the elements, and span 0.13 eV, or 19% of the largest. HSE06, screened hybrid, r²SCAN+rVV10 and rev-vdW-DF2 disagree on its charge at mid-gap, though a level lies close to there. From the vacuum, the 4 functionals' (+2/+1) levels span 0.41 eV, or 27% of HSE06's gap. From the vacuum, the 4 functionals' (+1/0) levels span 0.32 eV, or 21% of HSE06's gap. From the vacuum, the 4 functionals' (0/-1) levels span 0.31 eV, or 20% of HSE06's gap.", "states": [{"charge": 2, "method": "HSE06", "net_spin_μB": 2, "structure": "One Cr lies 1.04 Å from the sheet's middle plane, with 4 Se at 2.34 (×2), 2.45 and 2.49 Å and 3 Sn at 2.59 and 2.92 (×2) Å. Of the host's atoms, these have drawn apart: Se–Sn from 2.70 to 3.17 Å, Se–Sn from 2.70 to 3.30 Å and Se–Sn from 2.70 to 3.32 Å. The sheet bends by 0.2 Å across the cell.", "largest_moments_μB": ["Cr 2.51", "Se -0.15", "Se -0.13", "Sn -0.06", "Se -0.06"], "Bader_charges_e": ["Cr +1.06"], "one_electron_levels_in_the_gap_eV": {"HSE06": ["0.07: up, filled, 79% on Se, 13% on Sn, 8% on Cr", "1.03: up, empty, 59% on Se, 34% on Cr, 7% on Sn", "1.38: up, empty, 64% on Se, 28% on Sn, 8% on Cr", "0.20: down, filled, 68% on Se, 23% on Sn, 9% on Cr"], "r²SCAN+rVV10 with spin–orbit coupling": ["0.06: filled", "0.14: filled", "0.59: empty", "0.87: empty"]}, "charge_correction_eV": 2.22, "nearest_atoms": ["Cr 0.00 0.00 -1.09", "Se 1.57 -1.59 -1.78", "Se -0.61 2.16 -1.78", "Se -0.35 -0.20 1.32", "Se -2.11 -1.21 -1.64", "Sn 2.05 1.19 -0.06", "Sn -0.43 -2.63 0.09", "Sn -2.50 0.97 0.07"]}, {"charge": 1, "method": "HSE06", "net_spin_μB": 3, "structure": "One Cr lies 1.21 Å from the sheet's middle plane, with 4 Se at 2.43 (×2), 2.52 and 2.56 Å and 3 Sn at 2.58 and 2.95 (×2) Å. Of the host's atoms, these have drawn apart: Se–Sn from 2.70 to 3.16 Å and Se–Sn from 2.70 to 3.43 Å (×2). The sheet bends by 0.2 Å across the cell.", "largest_moments_μB": ["Cr 3.03", "Se -0.05"], "Bader_charges_e": ["Cr +1.06"], "one_electron_levels_in_the_gap_eV": {"HSE06": ["0.10: up, filled, 76% on Se, 15% on Sn, 9% on Cr", "0.15: up, filled, 79% on Se, 14% on Cr, 7% on Sn", "0.28: down, filled, 67% on Se, 24% on Sn, 9% on Cr"], "r²SCAN+rVV10 with spin–orbit coupling": ["0.09: filled", "0.24: filled", "0.42: filled", "0.96: empty"]}, "charge_correction_eV": 0.57, "nearest_atoms": ["Cr 0.00 0.00 -1.41", "Se -0.80 2.23 -1.92", "Se 1.53 -1.81 -1.93", "Se -0.39 -0.23 1.07", "Se -2.19 -1.26 -1.84", "Sn 2.00 1.15 -0.27", "Sn -0.44 -2.64 -0.17", "Sn -2.51 0.94 -0.16"], "next_states_found": [{"higher_by_eV": {"HSE06": 0.27}, "net_spin_μB": 5, "structure": "One Cr lies 0.86 Å from the sheet's middle plane, in line with a site of Se on the sheet's far side along the normal, with 4 Se at 2.48 Å and 3 Sn at 2.67 Å."}]}, {"charge": 0, "method": "HSE06", "net_spin_μB": 4, "structure": "One Cr lies 0.87 Å from the sheet's middle plane, in line with a site of Se on the sheet's far side along the normal, with 4 Se at 2.50 (×2), 2.54 and 2.56 Å and 3 Sn at 2.59 and 2.71 (×2) Å. Of the host's atoms, these have drawn apart: Se–Sn from 2.70 to 3.19 Å and Se–Sn from 2.70 to 3.32 Å (×2).", "largest_moments_μB": ["Cr 3.33", "Se 0.19", "Se 0.15", "Se 0.12", "Se 0.11", "Sn 0.06", "Sn 0.06"], "Bader_charges_e": ["Cr +0.90"], "one_electron_levels_in_the_gap_eV": {"HSE06": ["0.12: up, filled, 85% on Se, 9% on Cr, 7% on Sn", "0.21: up, filled, 70% on Se, 16% on Sn, 14% on Cr", "0.51 (×2): up, filled, 66% on Se, 26% on Cr, 9% on Sn", "0.59: down, filled, 68% on Se, 25% on Sn, 7% on Cr"], "r²SCAN+rVV10 with spin–orbit coupling": ["0.11: filled", "0.22 (×2): filled", "0.47: filled", "0.53: filled", "0.56: filled"]}, "nearest_atoms": ["Cr 0.00 0.00 -0.87", "Se 0.41 2.30 -1.77", "Se -1.78 -1.51 -1.77", "Se 2.08 -1.21 -1.68", "Se 0.36 -0.22 1.65", "Sn -2.07 1.19 0.14", "Sn 2.24 1.14 0.14", "Sn 0.13 -2.52 0.12"], "next_states_found": [{"higher_by_eV": {"HSE06": 0.15}, "net_spin_μB": 4, "structure": "One Cr lies 1.15 Å from the sheet's middle plane, with 4 Se at 2.43 (×2), 2.50 and 2.57 Å and 3 Sn at 2.57 and 2.93 (×2) Å. Of the host's atoms, these have drawn apart: Se–Sn from 2.70 to 3.41 Å (×2). The sheet bends by 0.2 Å across the cell."}, {"higher_by_eV": {"HSE06": 0.19}, "net_spin_μB": 2, "structure": "One Cr lies 0.89 Å from the sheet's middle plane, in line with a site of Se on the sheet's far side along the normal, with 4 Se at 2.42, 2.49 and 2.52 (×2) Å and 3 Sn at 2.61 (×2) and 2.93 Å. Of the host's atoms, these have drawn apart: Se–Sn from 2.70 to 3.23 Å (×2). Its moments are opposed (a broken-symmetry state), so this isn't a true gap between multiplets."}]}, {"charge": -1, "method": "HSE06", "net_spin_μB": 3, "structure": "One Cr lies 0.78 Å from the sheet's middle plane, in line with a site of Se on the sheet's far side along the normal, with 4 Se at 2.49 and 2.56 (×3) Å and 3 Sn at 2.59 (×2) and 2.85 Å. Of the host's atoms, these have drawn apart: Se–Sn from 2.70 to 3.25 Å (×2) and Se–Sn from 2.70 to 3.26 Å (×2).", "largest_moments_μB": ["Cr 3.16"], "Bader_charges_e": ["Cr +0.95"], "one_electron_levels_in_the_gap_eV": {"HSE06": ["0.12: up, filled, 87% on Se, 8% on Sn, 6% on Cr", "0.35: up, filled, 82% on Se, 11% on Cr, 6% on Sn", "0.42: up, filled, 59% on Se, 26% on Cr, 15% on Sn", "0.54: up, filled, 67% on Se, 24% on Cr, 9% on Sn", "0.58: up, filled, 75% on Se, 15% on Sn, 10% on Cr", "0.05: down, filled, 91% on Se, 8% on Sn", "0.11: down, filled, 91% on Se, 8% on Sn", "0.85 (×2): down, filled, 68% on Se, 25% on Sn, 7% on Cr"], "r²SCAN+rVV10 with spin–orbit coupling": ["0.19: filled", "0.36: filled", "0.40: filled", "0.49: filled", "0.67: filled", "0.73 (×2): filled"]}, "charge_correction_eV": 0.54, "nearest_atoms": ["Cr 0.00 0.00 -0.74", "Se 0.00 2.20 -1.90", "Se -1.81 -1.58 -1.62", "Se 1.80 -1.58 -1.62", "Se 0.00 -0.61 1.75", "Sn 2.14 1.06 0.26", "Sn -2.14 1.06 0.26", "Sn 0.00 -2.70 0.17", "Sn 0.00 4.15 -0.16"]}], "lowest_neutral_shapes_of_the_search": [{"method": "r²SCAN+rVV10, roughly, in the small cell", "above_the_lowest_eV": 0.0, "net_spin_μB": 4, "structure": "One Cr lies 0.76 Å from the sheet's middle plane, in line with a site of Se on the sheet's far side along the normal, with 4 Se at 2.47 (×2), 2.50 and 2.53 Å and 3 Sn at 2.56 and 2.67 (×2) Å. Of the host's atoms, these have drawn apart: Se–Sn from 2.71 to 3.27 Å (×2)."}, {"method": "r²SCAN+rVV10, roughly, in the small cell", "above_the_lowest_eV": 0.16, "net_spin_μB": 2, "structure": "One Cr lies 0.82 Å from the sheet's middle plane, in line with a site of Se on the sheet's far side along the normal, with 4 Se at 2.40 and 2.50 (×3) Å and 3 Sn at 2.58 (×2) and 2.88 Å. Of the host's atoms, these have drawn apart: Se–Sn from 2.71 to 3.19 Å and Se–Sn from 2.71 to 3.20 Å."}, {"method": "r²SCAN+rVV10, roughly, in the small cell", "above_the_lowest_eV": 0.52, "net_spin_μB": 0, "structure": "One Cr lies 0.26 Å from the sheet's middle plane, in line with a site of Se on the sheet's far side along the normal, with 4 Se at 2.22 and 2.57 (×3) Å and 3 Sn at 2.56 (×2) and 2.58 Å."}], "the_same_neutral_atoms_as_another_defect": {"lower_by_eV": {"HSE06": 1.56, "r²SCAN+rVV10": 1.51}, "method": "HSE06", "net_spin_μB": 2, "structure": "One Sn lies 1.68 Å beyond the sheet's outer plane of atoms, in line with a site of Sn along the normal, with 3 Se at 2.70 and 2.73 (×2) Å and 1 Cr at 3.24 Å. One Cr lies on a site of Sn, with 6 Se at 2.54 (×2), 2.56 and 2.61 (×3) Å and 1 Sn at 3.24 Å."}, "run_times": ["r²SCAN+rVV10 single point in our DFT code (36 atoms): 18 s on 4 vCPUs (AMD EPYC).", "r²SCAN+rVV10 rough relaxations of the search, up to eight in turn, in our DFT code, 23 runs (37 atoms): 83 to 1,510 s each on 4 vCPUs (AMD EPYC 9755).", "relaxations with a learned potential, and not DFT (37 atoms): 8 s on one shared H100.", "r²SCAN+rVV10 single point in our DFT code, 6 runs (108 to 109 atoms): 45 to 237 s each on 16 vCPUs (AMD EPYC, AMD EPYC 9755).", "r²SCAN+rVV10 relaxation in our DFT code, 16 runs (109 atoms): 360 to 1,026 s each on 16 vCPUs (AMD EPYC 9755).", "HSE06 single point in our DFT code (108 atoms): 14 s on one H200.", "HSE06 relaxation in our DFT code, 25 runs (109 atoms): 19 to 53 s each on one H100.", "r²SCAN+rVV10 search for a lower electronic state in our DFT code, 8 runs (109 atoms): 535 to 733 s each on 16 vCPUs (AMD EPYC 9755).", "HSE06 search for a lower electronic state in our DFT code, 5 runs (109 atoms): 46 to 84 s each on one H100.", "screened hybrid single point in our DFT code (108 atoms): 36 s on one H200.", "screened hybrid single point with a search for a lower electronic state in our DFT code, 4 runs (109 atoms): 122 to 143 s each on one H100.", "rev-vdW-DF2 single point in our DFT code (108 atoms): 47 s on 16 vCPUs (AMD EPYC).", "rev-vdW-DF2 relaxation with a search for a lower electronic state in our DFT code, 4 runs (109 atoms): 449 to 716 s each on 16 vCPUs (AMD EPYC 9755).", "r²SCAN+rVV10 spin–orbit single point in our DFT code (108 atoms): 14 s on one H200.", "r²SCAN+rVV10 spin–orbit single point with a search for a lower electronic state in our DFT code, 4 runs (109 atoms): 39 to 43 s each on one H100."]}